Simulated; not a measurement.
{"formula": "TiPd2Pt9", "space_group": "P4/mmm", "property": "Bader charges", "method": {"name": "r²SCAN, with Bader's analysis of the density", "program": "our DFT code", "known_error": "In our tests on over 100 crystals, our DFT code's and VASP's mean charges of an element differed by 0.01 e in the median, and by about 0.3 e at most, in perchlorates, where our DFT code's match a calculation with all the electrons."}, "notes": ["Sites are numbered by element in the order of the structure's list, and are given only where an element's atoms differ by 0.05 e or more.", "A Bader charge is not an oxidation state: in a salt it's usually smaller, and in an alloy it also counts how the atoms share the space.", "Our own script averages the atoms' charges, and gives any maximum of the density on a bond between two like atoms of a non-metal or metalloid to those atoms.", "Electrons between the atoms, as in an electride, count as an atom's unless the density has a maximum there.", "The values leave out spin–orbit coupling."], "values": {"mean_charges_e": {"Ti": 1.71, "Pd": 0.16, "Pt": -0.23}, "charges_of_unlike_sites_e": {"Pt1": -0.43, "Pt2": -0.07, "Pt3": -0.1, "Pt4": -0.31}, "mean_basin_volumes_Å3": {"Ti": 8.6, "Pd": 13.7, "Pt": 16.2}}, "structure": {"cell": {"a": 3.921, "c": 11.803}, "sites": [["Ti", "1a", 0, 0, 0], ["Pd", "2g", 0, 0, 0.3336], ["Pt", "1c", 0.5, 0.5, 0], ["Pt", "2e", 0, 0.5, 0.5], ["Pt", "2h", 0.5, 0.5, 0.3299], ["Pt", "4i", 0, 0.5, 0.161]], "relaxed_in": "r²SCAN", "starting_structure": "a calculated one from the Alexandria database"}, "ground_state": {"method": "r²SCAN", "program": "our DFT code", "energy_above_hull_meV_per_atom": 17, "magnetic_order": "none"}, "run_times": {"this_property": ["Our DFT code, r²SCAN single point with Bader charges (12 atoms, 486 k-points): 39 s on 4 vCPUs (AMD EPYC)."]}}